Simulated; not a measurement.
{"what": "the O 1s and Ga 2p XPS lines at a defect", "defect": "a dangling bond on N, backed by three Ga", "passivant": "O in place of the N", "place": "1.2 Å into the GaN from interface 2, the N face, (000-1), of GaN under Al₂SiO₅", "stack": "Al₂SiO₅ on GaN(0001)", "model": "The clean cell has 275 atoms and is 11.5 × 11.5 Å in the plane. It repeats 13 Å of GaN and 11 Å of amorphous Al₂SiO₅, with no vacuum. The cell is a periodic stack of 13 Å of GaN(0001), at its own r²SCAN lattice in the plane, and 11 Å of amorphous Al₂SiO₅, of about 2.8 g/cm³. The channel's two faces have 14 Ga–O, 7 N–Al, 5 N–Si, 3 N–H and 1 Ga–H bonds. The film has just enough oxygen to close every shell. The learned potentials NEP89 and PET-MAD melted the film and cooled it over about 110 ps, with restraints that kept the faces' chosen bonds, the layers and a small dipole, and kept it from crystallising. It was chosen from several such quenches for a clean gap and a weak field in the channel, in r²SCAN. r²SCAN made and undid 12 defects in it, to let it settle, and relaxed its atoms and its period. A real interface has many local structures, and this is only one model.", "method": "XPS binding energies by ΔSCF in VASP 6.6.1, with plane waves to 420 eV and PAW potentials, in the screened hybrid HSE06, the meta-GGA r²SCAN and the GGA PBEsol, each self-consistent. A binding energy is the total energy with one core electron taken from one atom, less the ground state's, with the atoms held. The valence electrons relax about the hole. The hole is spherical and has no spin, and the other core electrons are frozen, so there are no multiplets, spin–orbit splittings, satellites or widths. The structures were relaxed beforehand in our DFT code's HSE06. The runs have the one k-point (¼, ¼, ¼). The electron leaves the cell, and the hole's periodic images are removed by this study's own solution of Komsa and Pasquarello's model, with the layers' calculated optical permittivities. That leaves a lone hole at its nearest interface, with the thick layer on each side going on for ever, and with any layer of under 8.5 Å between them as it is. No layer has free carriers. The defect has the lowest form that a search found near its site, from starts that were built by rule or proposed by learned potentials. It's named as it was built, and its bonds show what it became. Only a few of the added and near atoms have a hole. Most near ones were picked for a bond to an added atom or for the largest change of their potential in our DFT code, so they aren't typical. Each charge has the spin that a search for lower electronic states found in our DFT code, and keeps it with the hole. Of the charges that stayed at the defect, those given are up to three that HSE06 has lowest as the Fermi level crosses the gap of GaN, with the one at its top, and the neutral one of a bare O vacancy. None under −4 was tried, and those over +4 only for some impurities and added protons. The defect's own images are removed by that model too, with static permittivities, and its cell is lined up with the clean stack at the far atoms. The PAW files are Al_GW, Ga_d, H, N, O and Si_GW. VASP's warning from BRMIX comes once, as a charged cell's run starts from neutral atoms' densities, and is harmless there. Where mixing didn't settle, a run went on by direct minimisation, and any error from FEXCP is that first try's.", "known_errors": "Against measurements, this study's HSE06 values (r²SCAN's at metals) were off on average by 0.32 eV (28.4%) in 55 shifts of atoms at interfaces or defects (with the right sign in 50 of the 51 of 0.3 eV or more), 0.33 eV (12.1%) in 16 shifts between layers (with the right sign in 16 of the 16 of 0.3 eV or more) and 0.42 eV (42% of a typical shift of 1 eV) in 38 lines counted from another element's or from a metal's Fermi level. Our marks are 25% with nine right signs in ten for each of the first two groups, and 0.5 eV for the third. By those, the first misses. Without GeO₂'s values, whose miss led us to change Ge's PAW file, the first group was 0.29 eV (26.6%) off, and the first misses. 49 more measured values have no calculated one. A measured peak's assignment to a bonding is itself often inferred, and some were measured on another shell, as Ga's and Ge's 3d. Of the shifts in the first two groups, O's 12 were 0.50 eV (32.1%) off; Ga's 6 were 0.39 eV (55%) off, too small. As a test of the frozen core, HSE06's shifts between gas molecules were set against all-electron ΔSCF in PySCF: O 1s was, on average over 15 shifts, 0.02 eV (1%) off; Ga 2p was, on average over 2 shifts, 0.08 eV (5%) too large. In r²SCAN, a cell of twice the area moved six shifts in three clean stacks by up to 0.04 eV (4% of a shift of 1 eV), and a 4 × 4 mesh of k-points by up to 0.01. A shift between two layers includes this model's interface dipole. Its error can only be judged from the band offsets, which have the functional's own error too. Over this study's defects the size checks average 0.02, 0.03 and 0.07 eV at charges 0, ±1 and ±2 (about 9, 3 and 6% of the initial-state changes), though far-reaching forms have none. At ±3 and ±4, where few have one, the correction for the defect's images averages 0.4 eV (25%). No higher charge has one, so those are the least sure. ", "conventions": "A shift is positive where the binding energy is higher, and counts from a layer's mean line in the clean stack: O 1s from that of the amorphous Al₂SiO₅ and Ga 2p from that of the GaN. A mean line is that of the layer's regular inner atoms, with their mean initial state and the mean screening of up to three of them. A shift's initial-state part is that of the core's Kohn–Sham level in the ground state, and its final-state part is the rest, which comes from how the hole is screened. Each binding energy is calculated as a difference from the same line in a gas, and put on an absolute scale by the measured O 1s at 539.9 eV in H₂O (as given in Huang, J. Chem. Theory Comput., 20, 7990, 2024). A shift uses no measured value. The valence edge of GaN is its bulk's, at the layer's middle in the clean stack, in each functional's own bands, and a crystal's includes spin–orbit coupling. Its distance from this cell's last filled level is our DFT code's, with r²SCAN's for PBEsol. A measurement from the Fermi level is higher by that level's height over the edge. An IAO charge is an atom's charge in our DFT code's intrinsic atomic orbitals, in HSE06, without the hole. Atoms keep their numbers in the clean stack. A depth counts from the plane that divides two layers, which an interface's own atoms can lie on either side of. Interface 1 is the Ga face, (0001), of GaN under Al₂SiO₅. Interface 2 is the N face, (000-1), of GaN under Al₂SiO₅. Added atoms follow the last. A change is an atom's binding energy with the defect, less its own in the clean stack. Places in Å count from the defect's centre, with z across the layers.", "mean_lines_of_the_clean_stack": [{"line": "Ga 2p", "layer": "GaN", "inner_atoms": 45, "of_which_a_hole_counts_in_the_mean": 1, "shift_eV": "the zero", "Ga 2p binding energy from the valence edge of GaN, less that of gaseous GaCl₃ from the vacuum, eV": {"HSE06": -11.12, "r²SCAN": -10.54, "PBEsol": -10.21}, "standard_deviation_of_their_initial_state_shifts_in_PBEsol_eV": 0.05, "slope_of_the_layer's_initial_state_shifts_along_z_in_PBEsol_eV_per_nm": 0.02, "part of the line that is screening by the other layers, in the continuum model, eV": 0.04}, {"line": "O 1s", "layer": "amorphous Al₂SiO₅", "inner_atoms": 35, "of_which_a_hole_counts_in_the_mean": 3, "shift_eV": "the zero", "O 1s binding energy from the valence edge of GaN, eV": {"HSE06": 529.59, "r²SCAN": 530.21, "PBEsol": 530.48}, "standard_deviation_of_their_initial_state_shifts_in_PBEsol_eV": 0.71, "slope_of_the_layer's_initial_state_shifts_along_z_in_PBEsol_eV_per_nm": 0.09, "part of the line that is screening by the other layers, in the continuum model, eV": -0.1}], "the_same_atoms_in_the_clean_stack": [{"atom": "Ga23", "place": "1.6 Å into the GaN from interface 2", "bonds_angstrom": {"N9": 1.921, "N5": 1.949, "N2": 1.95, "N38": 1.963}, "iao_charge": 0.88, "Ga 2p shift, eV": {"HSE06": 0.15, "r²SCAN": 0.15, "PBEsol": 0.14}, "parts_of_PBEsol's_shift_eV": {"initial_state": 0.01, "final_state": 0.13}}, {"atom": "O257", "place": "1.2 Å into the amorphous Al₂SiO₅ from interface 2", "bonds_angstrom": {"Si275": 1.663, "Al229": 1.708}, "bond_angles_degrees": [145], "iao_charge": -0.92, "O 1s shift, eV": {"HSE06": -0.81, "r²SCAN": -0.81, "PBEsol": -0.8}, "parts_of_PBEsol's_shift_eV": {"initial_state": -0.36, "final_state": -0.44}}], "with_the_defect": [{"charge": "0", "net_spin_moment_mu_B": 0, "Fermi levels at which our DFT code's HSE06 has it lowest of the charges that stayed at the defect, in eV over the valence edge of GaN where that layer comes nearest, in a gap of 3.21 eV": [0.0, 3.21], "place": "1.2 Å into the GaN from interface 2", "new_bonds_angstrom": {"Ga17–O276": 1.91, "Ga20–O276": 1.9, "Ga23–O276": 1.91}, "atoms_with_a_hole": [{"atom": "O276", "which": "added", "place": "1.2 Å into the GaN from interface 2", "bonds_angstrom": {"Ga20": 1.898, "Ga23": 1.91, "Ga17": 1.915}, "bond_angles_degrees": [114, 115, 117], "iao_charge": -0.74, "O 1s shift, eV": {"HSE06": -0.44, "r²SCAN": -0.49, "PBEsol": -0.45}, "parts_of_PBEsol's_shift_eV": {"initial_state": 0.83, "final_state": -1.28}}, {"atom": "Ga23", "which": "bonded to the added O", "place": "1.6 Å into the GaN from interface 2", "bonds_angstrom": {"O276": 1.91, "N9": 1.916, "N5": 1.94, "N38": 1.963}, "iao_charge": 0.94, "Ga 2p shift, eV": {"HSE06": 0.35, "r²SCAN": 0.33, "PBEsol": 0.31}, "parts_of_PBEsol's_shift_eV": {"initial_state": 0.08, "final_state": 0.23}, "change_eV": {"HSE06": 0.2, "r²SCAN": 0.19, "PBEsol": 0.17}, "parts_of_PBEsol's_change_eV": {"initial_state": 0.07, "final_state": 0.1}}, {"atom": "O257", "which": "3.3 Å from the defect's centre", "place": "1.2 Å into the amorphous Al₂SiO₅ from interface 2", "bonds_angstrom": {"Si275": 1.655, "Al229": 1.699}, "bond_angles_degrees": [148], "iao_charge": -0.91, "O 1s shift, eV": {"HSE06": -0.89, "r²SCAN": -0.89, "PBEsol": -0.88}, "parts_of_PBEsol's_shift_eV": {"initial_state": -0.48, "final_state": -0.4}, "change_eV": {"HSE06": -0.08, "r²SCAN": -0.07, "PBEsol": -0.08}, "parts_of_PBEsol's_change_eV": {"initial_state": -0.12, "final_state": 0.04}}], "near_atoms_angstrom": {"O276": [0.0, 0.0, 0.0], "Ga20": [1.79, 0.56, 0.31], "Ga23": [-0.33, -1.84, 0.41], "Ga17": [-1.35, 1.26, 0.52], "N35": [1.81, 0.51, 2.29], "Ga47": [0.06, -0.01, 3.0], "N38": [-0.39, -1.79, 2.37], "N32": [-1.3, 1.26, 2.44], "N5": [-2.14, -2.25, -0.15], "N3": [-0.89, 3.01, -0.1], "N6": [3.06, -0.71, -0.49], "N1": [-3.1, 0.72, -0.13], "N7": [2.21, 2.32, -0.33], "N9": [0.97, -3.08, -0.25], "O257": [0.53, 2.32, -2.34], "O259": [-2.36, -0.75, -2.46], "Al229": [-1.04, 2.83, -1.94]}, "PBEsol's initial-state changes of the near atoms' lines, with no hole, eV": {"Ga20 2p": 0.06, "Ga23 2p": 0.07, "Ga17 2p": 0.04, "N35 1s": -0.03, "Ga47 2p": -0.01, "N38 1s": -0.02, "N32 1s": -0.03, "N5 1s": 0.09, "N3 1s": 0.07, "N6 1s": 0.08, "N1 1s": 0.09, "N7 1s": 0.07, "N9 1s": 0.09, "O257 1s": -0.12, "O259 1s": -0.09, "Al229 2p": -0.04}}], "agreement_of_the_functionals_on_the_changes": {"margin": 0.1, "all methods": {"on_each_atom's_sign": {"agree": 1, "disagree": 0, "too_close_to_tell": 1}, "on_each_pair's_order": {"agree": 1, "disagree": 0}}, "r²SCAN against HSE06": {"on_each_atom's_sign": {"agree": 1, "disagree": 0, "too_close_to_tell": 1}, "on_each_pair's_order": {"agree": 1, "disagree": 0}, "mean_difference": 0.0, "mean_absolute_difference_as_percent_of_the_mean_size": 7.1, "mean_absolute_difference_in_changes_between_atoms_as_percent_of_their_mean_size": 7.1}, "PBEsol against HSE06": {"on_each_atom's_sign": {"agree": 1, "disagree": 0, "too_close_to_tell": 1}, "on_each_pair's_order": {"agree": 1, "disagree": 0}, "mean_difference": -0.015, "mean_absolute_difference_as_percent_of_the_mean_size": 10.7, "mean_absolute_difference_in_changes_between_atoms_as_percent_of_their_mean_size": 10.7}}, "median minutes for one hole on 32 CPUs, with each functional starting from the last one's orbitals": {"PBEsol": 6.3, "r²SCAN": 5.6, "HSE06": 40.4}, "run_times": ["single points of the ground state in VASP, in PBEsol, then r²SCAN, then HSE06, 2 runs (274 to 275 atoms): 3,143 to 3,941 s each on 32 vCPUs (AMD EPYC).", "single points with a core hole in VASP, in PBEsol, then r²SCAN, then HSE06, 9 runs (274 to 275 atoms): 2,286 to 4,577 s each on 32 vCPUs (AMD EPYC, Intel Xeon)."]}